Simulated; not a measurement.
{"series": "(CH3)3CNH2*, on the clean faces of conductors", "what_changes": "the face", "about": "These values are gathered from the members' own records, and the series may have further members that aren't given here. A pair of members is compared in the methods that have both. The methods disagree on it if two put it in opposite orders, each by more than any stated margin, and it's otherwise too close to tell if one is within that margin. Signs are counted likewise. A percentage is null where the mean size is within the margin. Agreement between methods doesn't show that they're right.", "quantities": [{"quantity": "the energy of (CH3)3CNH2(g) → (CH3)3CNH2*, in eV", "methods_and_checks": ["Plane-wave PAW DFT. rev-vdW-DF2 made the structures and vibrations, from starts that learned potentials proposed, and r²SCAN+rVV10, optB88-vdW and RPBE are single points on those structures. optB88-vdW is close kin to rev-vdW-DF2, so their agreement shows little, and RPBE has no dispersion, so it binds large fragments too weakly. A star marks what is adsorbed. Each fragment is alone in its cell on a clean face, where a film that grows is crowded and rough. Energies are electronic, with no zero-point energy unless they say so. Against 9 binding energies of H, O and small molecules on Ru, Rh and Ir, derived from measurements, the mean absolute error was 0.33 eV (29% of the mean size) in rev-vdW-DF2, 0.49 (43%) in r²SCAN+rVV10, 0.33 (29%) in optB88-vdW and 0.29 (25%) in RPBE. In rev-vdW-DF2, all of them were too strong. RPBE's error is mostly that of NH₃ and two alkanes, which it binds too weakly or not at all. In rev-vdW-DF2, 7 differences between them of over 0.2 eV (0.61 on average) were 25% off, and 100% had the right sign. So rev-vdW-DF2 missed our pass mark (0.2 eV and 25%, with differences under 50% off and 85% right in sign). Trends between faces are barely tested. No measured case had a halogen, a precursor or a large ligand, or was on Mo or a compound."], "members": [{"member": "Al₃Ta(110)", "rev-vdW-DF2": -1.17, "r²SCAN+rVV10": -1.26, "optB88-vdW": -1.23, "RPBE": -0.44}, {"member": "Co(0001)", "rev-vdW-DF2": -1.14, "r²SCAN+rVV10": -1.28, "optB88-vdW": -1.21, "RPBE": -0.12}, {"member": "Cu(111)", "rev-vdW-DF2": -0.9, "r²SCAN+rVV10": -1.12, "optB88-vdW": -0.99, "RPBE": 0.03}, {"member": "HfN(100)", "rev-vdW-DF2": -1.27, "r²SCAN+rVV10": -1.45, "optB88-vdW": -1.4, "RPBE": -0.29}, {"member": "Ir(111)", "rev-vdW-DF2": -1.57, "r²SCAN+rVV10": -1.83, "optB88-vdW": -1.62, "RPBE": -0.43}, {"member": "Mo(110)", "rev-vdW-DF2": -1.34, "r²SCAN+rVV10": -1.49, "optB88-vdW": -1.4, "RPBE": -0.36}, {"member": "Mo(111)", "rev-vdW-DF2": -1.38, "r²SCAN+rVV10": -1.53, "optB88-vdW": -1.45, "RPBE": -0.59}, {"member": "Mo(321)", "rev-vdW-DF2": -1.56, "r²SCAN+rVV10": -1.77, "optB88-vdW": -1.59, "RPBE": -0.61}, {"member": "Mo₃Si(110)", "rev-vdW-DF2": -1.25, "r²SCAN+rVV10": -1.32, "optB88-vdW": -1.32, "RPBE": -0.3}, {"member": "Mo₅Si₃(110)", "rev-vdW-DF2": -1.04, "r²SCAN+rVV10": -1.12, "optB88-vdW": -1.11, "RPBE": -0.05}, {"member": "Ni(111)", "rev-vdW-DF2": -1.24, "r²SCAN+rVV10": -1.36, "optB88-vdW": -1.33, "RPBE": -0.2}, {"member": "Pt(111)", "rev-vdW-DF2": -1.56, "r²SCAN+rVV10": -1.82, "optB88-vdW": -1.61, "RPBE": -0.41}, {"member": "Rh(111)", "rev-vdW-DF2": -1.44, "r²SCAN+rVV10": -1.67, "optB88-vdW": -1.51, "RPBE": -0.32}, {"member": "Ru(0001)", "rev-vdW-DF2": -1.44, "r²SCAN+rVV10": -1.65, "optB88-vdW": -1.48, "RPBE": -0.3}, {"member": "TaSi₂(10-12)", "rev-vdW-DF2": -1.16, "r²SCAN+rVV10": -1.26, "optB88-vdW": -1.2, "RPBE": -0.38}, {"member": "TiN(100)", "rev-vdW-DF2": -1.07, "r²SCAN+rVV10": -1.21, "optB88-vdW": -1.19, "RPBE": -0.1}, {"member": "W(110)", "rev-vdW-DF2": -1.41, "r²SCAN+rVV10": -1.6, "optB88-vdW": -1.46, "RPBE": -0.43}, {"member": "hexagonal MoSi₂(10-11)", "rev-vdW-DF2": -1.24, "r²SCAN+rVV10": -1.37, "optB88-vdW": -1.28, "RPBE": -0.28}, {"member": "tetragonal MoSi₂(110)", "rev-vdW-DF2": -1.37, "r²SCAN+rVV10": -1.43, "optB88-vdW": -1.42, "RPBE": -0.41}, {"member": "tetragonal MoSi₂(112)", "rev-vdW-DF2": -1.37, "r²SCAN+rVV10": -1.51, "optB88-vdW": -1.41, "RPBE": -0.55}, {"member": "tetragonal WSi₂(112)", "rev-vdW-DF2": -1.41, "r²SCAN+rVV10": -1.57, "optB88-vdW": -1.44, "RPBE": -0.57}, {"member": "β-Mo₂N(001)", "rev-vdW-DF2": -1.59, "r²SCAN+rVV10": -1.75, "optB88-vdW": -1.67, "RPBE": -0.46}, {"member": "ε-TaN(10-11)", "rev-vdW-DF2": -1.96, "r²SCAN+rVV10": -2.16, "optB88-vdW": -2.07, "RPBE": -1.05}], "agreement": {"margin": 0.05, "all methods but RPBE": {"on_each_member's_sign": {"agree": 23, "disagree": 0}, "on_each_pair's_order": {"agree": 206, "disagree": 1, "too_close_to_tell": 46}}, "all methods": {"on_each_member's_sign": {"agree": 21, "disagree": 0, "too_close_to_tell": 2}, "on_each_pair's_order": {"agree": 153, "disagree": 37, "too_close_to_tell": 63}}, "r²SCAN+rVV10 against rev-vdW-DF2": {"on_each_member's_sign": {"agree": 23, "disagree": 0}, "on_each_pair's_order": {"agree": 213, "disagree": 0, "too_close_to_tell": 40}, "mean_difference": -0.159, "mean_absolute_difference_as_percent_of_the_mean_size": 11.8, "mean_absolute_difference_in_changes_between_members_as_percent_of_their_mean_size": 26.8}, "optB88-vdW against rev-vdW-DF2": {"on_each_member's_sign": {"agree": 23, "disagree": 0}, "on_each_pair's_order": {"agree": 208, "disagree": 0, "too_close_to_tell": 45}, "mean_difference": -0.0657, "mean_absolute_difference_as_percent_of_the_mean_size": 4.9, "mean_absolute_difference_in_changes_between_members_as_percent_of_their_mean_size": 12.3}, "RPBE against rev-vdW-DF2": {"on_each_member's_sign": {"agree": 21, "disagree": 0, "too_close_to_tell": 2}, "on_each_pair's_order": {"agree": 163, "disagree": 29, "too_close_to_tell": 61}, "mean_difference": 0.968, "mean_absolute_difference_as_percent_of_the_mean_size": 72.1, "mean_absolute_difference_in_changes_between_members_as_percent_of_their_mean_size": 54.5}}}]}